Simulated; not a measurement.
{"formula": "Y4Au3Sn", "space_group": "Pmm2", "property": "Mössbauer parameters", "of": {"nucleus": "119Sn"}, "method": {"name": "r²SCAN", "program": "dft", "known_error": "In our tests its isomer shifts missed 27 measured ones by 0.12 mm/s on average, and its splittings were typically a quarter off, and too large for tin(II)."}, "notes": ["The parameters are for atoms at rest. Velocities are for the γ ray of 23.87 keV. The splitting has the sign of eQVzz, for the excited level's tabulated quadrupole moment Q of −132 mb (Stone, IAEA, INDC(NDS)-0833, 2021).", "The isomer shift is against CaSnO₃ or SnO₂, from the density at the nucleus by a straight line that is fitted to the measured shifts of 27 sites. How well it ranks similar crystals hasn't been tested.", "Spin–orbit coupling is left out, which can move the gradients at and beside Au and Sn. In our tests it moved some heavy elements' by next to nothing, and Bi's in Bi₂Se₃ by over half."], "values": {"sites": {"Sn": {"isomer_shift_mm_per_s": 1.84, "quadrupole_splitting_mm_per_s": 0.06, "Vzz_1e21_V_per_m2": -0.74, "asymmetry": 0.56, "Vzz_axis": "along b"}}}, "structure": {"cell": {"a": 3.912, "b": 4.56, "c": 11.149}, "sites": [["Y", "1a", 0, 0, 0], ["Y", "1b", 0, 0.5, 0.296], ["Y", "1c", 0.5, 0, 0.5098], ["Y", "1d", 0.5, 0.5, 0.7764], ["Au", "1a", 0, 0, 0.7332], ["Au", "1b", 0, 0.5, 0.5614], ["Au", "1c", 0.5, 0, 0.2391], ["Sn", "1d", 0.5, 0.5, 0.0653]], "relaxed_in": "r²SCAN", "starting_structure": "a calculated one from the Alexandria database"}, "ground_state": {"method": "r²SCAN", "program": "dft", "energy_above_hull_meV_per_atom": 33, "magnetic_order": "none"}, "notes_on_the_results": {"notes": ["By Löwdin's projections, Sn's valence shell holds 1.39 s and 3.39 p electrons, of which the p orbital along the axis of Vzz holds 1.15 electrons, and the two across it 1.12 each on average. These counts move charge from anions to cations, so they compare only between sites with like neighbours, and to about 0.03 electron. In our tests an imbalance of under 0.2 electron followed the gradient poorly. In a few test crystals an s electron was worth about +3.6 mm/s of shift, and a p electron −0.4."]}, "run_times": {"this_property": ["r²SCAN single point with electric field gradients, 2 runs (8 atoms): 22 s (960 k-points) and 30 s (1,950 k-points) on 16 vCPUs (AMD EPYC).", "r²SCAN single point (8 atoms, 432 k-points): 55 s on 4 vCPUs (AMD EPYC).", "Together these used 18 vCPU-minutes."]}}